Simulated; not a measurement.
{"formula": "MgCd4S5", "space_group": "I-4", "property": "Seebeck coefficient against doping and temperature", "of": {"carriers": "holes"}, "method": {"name": "Boltzmann equation at a constant relaxation time, on HSE06's bands with spin–orbit coupling, as our own script fitted them to its levels and r²SCAN's", "program": "The DFT code and BoltzTraP2 26.3.1", "known_error": "In our only tests with gaps over 1 eV in r²SCAN, on three oxides and TiCoSb, whose gaps reach 2.2 eV, it fell short of all 14 measured coefficients, typically by a third."}, "notes": ["BoltzTraP2 interpolated the bands from 241 k-points that symmetry leaves distinct, and misses further points near the edges by about 2 meV.", "Each mass is that of one parabolic band with as many holes and the same conductivity or Seebeck coefficient.", "The values without an axis are for grains of all orientations side by side.", "While one sign of carrier conducts, the coefficient depends on how the relaxation time changes with energy, and not on its length. The second set of values has scattering in proportion to the density of states, which in doped crystals missed measurements by more, nearly always falling short, and sometimes had the wrong sign.", "Doping only moves the Fermi level in the static crystal's bands, which is crude at 10²¹ per cm³. Phonon drag and polarons are left out, and whether the crystal can be so doped or so heated isn't calculated.", "The remaining notes are on the crystal's structure and ground state.", "The gap in r²SCAN+rVV10 is typically 20 to 30% too narrow, by our tests."], "caution": "Some of these results are doubtful; see the notes after them.", "structure": {"cell": {"a": 9.181, "c": 5.81}, "sites": [["Mg", "2a", 0, 0, 0], ["Cd", "8g", 0.1005, 0.2981, 0.5008], ["S", "2c", 0, 0.5, 0.25], ["S", "8g", 0.0966, 0.8053, 0.7585]], "relaxed_in": "r²SCAN+rVV10", "starting_structure": "a calculated one, made by putting other elements into a structure from the Materials Project or the Crystallography Open Database and relaxing it with the learned potential PET-OMat"}, "values": {"net_doping_per_cm3": [1e+18, 1e+19, 1e+20, 1e+21], "seebeck_coefficient_microvolt_per_K": {"300 K": [598, 401, 217, 78], "600 K": [703, 505, 310, 134], "900 K": [754, 556, 359, 171]}, "seebeck_coefficient_with_scattering_by_density_of_states_microvolt_per_K": {"300 K": [516, 321, 149, 48], "600 K": [632, 434, 244, 91], "900 K": [692, 494, 299, 124]}, "seebeck_coefficient_by_axis_microvolt_per_K": {"a": {"300 K": [597, 400, 216, 77], "600 K": [702, 504, 309, 133], "900 K": [753, 554, 357, 169]}, "c": {"300 K": [599, 403, 218, 78], "600 K": [705, 507, 312, 138], "900 K": [758, 560, 363, 175]}}, "conductivity_over_relaxation_time_1e18_per_ohm_m_s": {"300 K": [0.027, 0.27, 2.6, 26], "600 K": [0.026, 0.26, 2.6, 26], "900 K": [0.025, 0.25, 2.5, 24]}, "conductivity_over_relaxation_time_by_axis_1e18_per_ohm_m_s": {"a": {"300 K": [0.027, 0.27, 2.7, 26], "600 K": [0.026, 0.26, 2.6, 25], "900 K": [0.025, 0.25, 2.5, 24]}, "c": {"300 K": [0.026, 0.26, 2.6, 26], "600 K": [0.026, 0.26, 2.6, 26], "900 K": [0.025, 0.25, 2.5, 25]}}, "fermi_level_below_the_valence_band_top_eV": {"300 K": [-0.11, -0.04, 0.02, 0.15], "600 K": [-0.28, -0.16, -0.03, 0.14], "900 K": [-0.47, -0.29, -0.11, 0.11]}, "conductivity_mass_in_electron_masses": {"300 K": [1.1, 1.1, 1.1, 1.1], "600 K": [1.1, 1.1, 1.1, 1.1], "900 K": [1.1, 1.1, 1.1, 1.2]}, "seebeck_mass_in_electron_masses": {"300 K": [2.2, 2.3, 2.4, 2.7], "600 K": [2.5, 2.5, 2.6, 2.6], "900 K": [2.5, 2.5, 2.5, 2.5]}, "highest_power_factor_over_relaxation_time_1e10_W_per_m_K2_s": {"300 K": 17, "600 K": 46, "900 K": 71}, "doping_at_that_power_factor_per_cm3": {"300 K": 5e+20, "600 K": 9e+20, "900 K": 1e+21}, "seebeck_coefficient_at_that_power_factor_microvolt_per_K": {"300 K": 110, "600 K": 140, "900 K": 171}, "gap_of_these_bands_eV": 2.56}, "ground_state": {"method": "r²SCAN+rVV10", "program": "dft", "energy_above_hull_meV_per_atom": 14, "magnetic_order": "none"}, "notes_on_the_results": {"notes": ["The bands are r²SCAN's, corrected by a fit to HSE06's own levels at 36 k-points. Near the edges the fit misses a point that is left out of it by about 2 meV, on average.", "The bands have a gap of 2.56 eV, against a gap of 2.02 eV in r²SCAN with spin–orbit coupling.", "Within 0.3 eV of their top, the valence bands have maxima at Γ (one valley, shared by 2 bands) and at Γ (one valley, 0.07 eV lower).", "The highest power factor is sought among the dopings of 10¹⁷ to 10²¹ per cm³ that give the coefficient the carriers' own sign, and leave the Fermi level within 0.5 eV of the gap. At 900 K it is still rising at one of those limits."]}, "run_times": {"this_property": ["r²SCAN single point, 2 runs (10 atoms): 8 s (45 k-points) and 16 s (160 k-points) on 4 vCPUs (AMD EPYC).", "r²SCAN single point with band energies, 2 runs (10 atoms, 45 k-points): 8 s (bands at 3 k-points) and 15 s (bands at 42 k-points) on 4 vCPUs (AMD EPYC).", "r²SCAN+SOC single point with band energies, 5 runs (10 atoms, 45 k-points): from 8 s (bands at 7 k-points) to 34 s (bands at 124 k-points) on 16 vCPUs (AMD EPYC), summing to 98 s.", "Gaussian-process model of a hybrid's correction to the bands, 3 runs: 2 s each on 4 vCPUs (AMD EPYC), summing to 6 s.", "HSE06+SOC single point with band energies, 2 runs (10 atoms, 3×3×3 k-mesh, light settings): 2.2 min (bands at 12 k-points) and 2.6 min (bands at 18 k-points) on 16 vCPUs (AMD EPYC).", "BoltzTraP2, band interpolation and Boltzmann transport (10 atoms, 14 bands, 241 irreducible k-points): 5 s on 4 vCPUs (AMD EPYC).", "BoltzTraP2, band interpolation and search for valleys (10 atoms, 14 bands, 241 irreducible k-points): 3 s on 4 vCPUs (AMD EPYC).", "Together these used 1.8 vCPU-hours."]}}